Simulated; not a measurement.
{"formula": "BiMn2O2(PO4)", "space_group": "Pnma", "property": "magnetic ground state among collinear orders", "method": {"name": "r²SCAN+U (U = 1.7 eV on Mn)", "program": "dft", "known_error": "On oxides and halides with a U in our tests, it told rightly whether a magnet has a net moment or is an antiferromagnet in 158 of 184, missed measured ordered moments by 0.3 μB on average, and gave an order to 10 of 11 that really have none. Its competing phases and elements may have used one too. Put on one zero, their energies agreed within 0.13 meV per atom in nine of ten, but about one magnetic run in fifty ended in another state."}, "notes": ["The moments are spins alone, and a site's is that within a sphere whose radius is about 0.4 of its atom's shortest bond.", "A label such as Mn1 counts that element's sites, in the structure's order.", "The values with spin–orbit coupling rest on a further run, with no atom moved and the spins started along c. All the others leave it out.", "In our tests on oxides, the gap in r²SCAN with a U missed measured ones by 0.5 eV on average, and was about as often too wide as too narrow.", "With spin–orbit coupling a gap in r²SCAN+U is usually too narrow, so it needn't be nearer the real one than the gap without."], "caution": "Some of these results are doubtful; see the notes after them.", "structure": {"cell": {"a": 12.091, "b": 5.389, "c": 8.109}, "sites": [["Bi", "4c", 0.0947, 0.25, 0.0123], ["Mn", "4c", 0.3982, 0.25, 0.1902], ["Mn", "4c", 0.4017, 0.25, 0.7931], ["P", "4c", 0.1974, 0.25, 0.4685], ["O", "4c", 0.2394, 0.25, 0.2891], ["O", "4c", 0.294, 0.25, 0.5902], ["O", "8d", 0.0057, 0.5027, 0.8341], ["O", "8d", 0.1263, 0.013, 0.492]], "relaxed_in": "r²SCAN+U (U = 1.7 eV on Mn)", "starting_structure": "a calculated one from the Materials Project"}, "values": {"magnetic_order": "antiferromagnetic", "kind_of_order_is_decided_in_this_method": true, "net_moment_μB_per_formula_unit": 0.0, "site_moments_μB": {"Mn1": [4.15, -4.15], "Mn2": [4.17, -4.17]}, "with_spin_orbit": {"sizes_of_spin_moments_μB": {"Mn": 4.16}}, "without_it_on_the_same_k_points": {"sizes_of_spin_moments_μB": {"Mn": 4.16}}, "list_of_orders": [{"order": "the ground state's order (spins opposed in all of the Mn1–Mn2 pairs at 3.24 Å, all at 3.63 Å, none at 4.58 Å and all of the Mn1–Mn1 pairs at 6.04 Å)", "energy_meV_per_magnetic_atom": -14.1}, {"order": "spins opposed in all of the Mn1–Mn2 pairs at 3.24 Å, all at 3.63 Å, all at 4.58 Å and none of the Mn1–Mn1 pairs at 6.04 Å", "energy_meV_per_magnetic_atom": -13.0}, {"order": "spins opposed in half of the Mn1–Mn2 pairs at 3.24 Å, all at 3.63 Å, half at 4.58 Å and all of the Mn1–Mn1 pairs at 6.04 Å", "energy_meV_per_magnetic_atom": -12.4}, {"order": "parallel spins", "energy_meV_per_magnetic_atom": 0}]}, "ground_state": {"method": "r²SCAN+U", "program": "dft", "energy_above_hull_meV_per_atom": 0}, "notes_on_the_results": {"notes": ["By their coarse meshes of k-points, the list's energies can be several meV off.", "Spins are opposed in all of the Mn1–Mn2 pairs at 3.22 Å and in all at 3.62 Å. The spins form (101) layers 1.3 to 2.7 Å apart, two up and two down.", "This is the lowest state found from 55 collinear starts. The list's distances and energies, per Mn, are from rougher runs with fewer k-points, on the structure relaxed from parallel spins. With the two compared states relaxed and with the full k-points, this state lies 14.6 meV per Mn below parallel spins. The list leaves out further states, from −12.1 up.", "The ground state's band edges weren't searched for again with spin–orbit coupling, so its gap with that may be too wide."]}}